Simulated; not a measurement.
{"series": "On bare CoO(100), one Co atom takes one HCOO after another", "what_changes": "their number", "about": "These values are gathered from the members' own records, and the series may have further members that aren't given here. A pair of members is compared in the methods that have both. The methods disagree on it if two put it in opposite orders, each by more than any stated margin, and it's otherwise too close to tell if one is within that margin. Signs are counted likewise. A percentage is null where the mean size is within the margin. Agreement between methods doesn't show that they're right.", "quantities": [{"quantity": "the energy to take up the last ligand from its acid, in eV", "methods_and_checks": ["A model of a step in thermal atomic layer etching. Materials and reagents are varied systematically, so this pair needn't be a known or workable etch. Each value is the energy of its equation's right side less the left, so a large positive one is a very unfavourable step. What isn't in square brackets is a gas. Each gas is the one written molecule, though some would condense or form dimers, as those of Al and Ga do strongly. Plane-wave PAW DFT, with no zero-point terms. Learned potentials proposed the structures, r²SCAN+rVV10 converged them, and any other method is a single point on those. RPBE has no dispersion term, so can put a state that dispersion binds, as it does a large adsorbed molecule, far too high. This sort missed our check against whether acetylacetone etches oxide powders continuously, a little or not at all, which tests only an order. Over 9 cases, the energy of an atom's whole removal from one flat face in r²SCAN+rVV10 put 7 of 20 like pairs (35%) in the measured order, where the mark was 75% and chance gives 50%. So these energies alone don't tell which oxides an acid etches. No other acid was tested. Split afterwards, 4 of 6 pairs of one valence were right, but only 3 of the other 14. The likely reason is that these energies lack the entropy of the gas that is used up, and so favour a metal that takes more ligands. With two or more ligands on the atom, one search alone can miss a far lower form. "], "members": [{"member": "1", "note": "[surface] + HCOOH → [Co with 1 HCOO, 1 H]. HSE06-D3(BJ) and rev-vdW-DF2 are less sure here.", "r²SCAN+rVV10": -1.59, "HSE06-D3(BJ)": -1.48, "rev-vdW-DF2": -1.39, "RPBE": -0.55}, {"member": "2", "note": "[Co with 1 HCOO, 1 H] + HCOOH → [Co with 2 HCOO, 2 H]. With 2 HCOO, a form with a ligand on a neighbouring atom may lie lower. HSE06-D3(BJ) and rev-vdW-DF2 are less sure here. Its own record lists a doubt.", "r²SCAN+rVV10": -1.44, "HSE06-D3(BJ)": -0.95, "rev-vdW-DF2": -1.73, "RPBE": -0.75}], "agreement": {"margin": 0.03, "all methods but RPBE": {"on_each_member's_sign": {"agree": 2, "disagree": 0}, "on_each_pair's_order": {"agree": 0, "disagree": 1}}, "all methods": {"on_each_member's_sign": {"agree": 2, "disagree": 0}, "on_each_pair's_order": {"agree": 0, "disagree": 1}}, "HSE06-D3(BJ) against r²SCAN+rVV10": {"on_each_member's_sign": {"agree": 2, "disagree": 0}, "on_each_pair's_order": {"agree": 1, "disagree": 0}, "mean_difference": 0.3, "mean_absolute_difference_as_percent_of_the_mean_size": 19.8, "mean_absolute_difference_in_changes_between_members_as_percent_of_their_mean_size": 253.3}, "rev-vdW-DF2 against r²SCAN+rVV10": {"on_each_member's_sign": {"agree": 2, "disagree": 0}, "on_each_pair's_order": {"agree": 0, "disagree": 1}, "mean_difference": -0.045, "mean_absolute_difference_as_percent_of_the_mean_size": 16.2, "mean_absolute_difference_in_changes_between_members_as_percent_of_their_mean_size": 326.7}, "RPBE against r²SCAN+rVV10": {"on_each_member's_sign": {"agree": 2, "disagree": 0}, "on_each_pair's_order": {"agree": 0, "disagree": 1}, "mean_difference": 0.865, "mean_absolute_difference_as_percent_of_the_mean_size": 57.1, "mean_absolute_difference_in_changes_between_members_as_percent_of_their_mean_size": 233.3}}}]}